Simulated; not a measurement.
{"formula": "Ba13Ca2", "space_group": "P-1", "property": "surface energy and work function", "of": {"face": "(1 1 -2)", "termination": "Ba13Ca2, with Ba13Ca2 at 3.56 Å beneath it as cut"}, "method": {"name": "r²SCAN on a slab", "program": "dft"}, "notes": ["The cut breaks 13.9 Ba–Ba (4.30 to 5.03 Å) and 3.0 Ba–Ca (4.24 to 4.31 Å) bonds per nm², for the two new faces together.", "The slab is bare and stoichiometric. A learned potential (PET-OMat) chose its cut and starting positions, from which r²SCAN relaxed it."], "caution": "Some of these results are doubtful; see the notes after them.", "values": {"surface_energy_J_per_m2": null, "work_function_eV": null}, "structure": {"cell": {"a": 8.235, "b": 11.15, "c": 11.314, "alpha": 67.25, "beta": 81.92, "gamma": 83.08}, "sites": [["Ba", "1a", 0, 0, 0], ["Ba", "2i", 0.1374, 0.7818, 0.4723], ["Ba", "2i", 0.1992, 0.1998, 0.2017], ["Ba", "2i", 0.2614, 0.5978, 0.9294], ["Ba", "2i", 0.3313, 1.0071, 0.6619], ["Ba", "2i", 0.3724, 0.411, 0.4041], ["Ba", "2i", 0.4743, 0.7959, 0.1328], ["Ca", "2i", 0.0654, 0.3916, 0.7479]], "relaxed_in": "r²SCAN", "starting_structure": "a calculated one from the Alexandria database", "slab": {"atoms": 45, "thickness_A": 10.7, "surface_cell": {"a": 13.04, "b": 21.25, "gamma": 106.3}}}, "ground_state": {"method": "r²SCAN", "program": "dft", "energy_above_hull_meV_per_atom": 0, "magnetic_order": "ferromagnetic", "kind_of_order_is_decided_in_this_method": false}, "notes_on_the_results": {"notes": ["More than 3.5 Å below the face, neighbouring atoms move 0.7 Å against each other as the slab relaxes, so it may no longer be a piece of this crystal. So its figures are unreliable, and none is given as a value.", "The remaining notes are on the crystal's structure and ground state.", "The magnetic order is undecided, since no order with opposed spins was tried. DFT often gives a metal weak moments that the real one lacks, so this one's may not be real."], "on_the_method": {"known_error": "None applies, since it gives no value."}}, "run_times": {"this_property": ["The learned potential PET-OMat, first guess at the structure, which DFT may not use (15 atoms): 8 s on 4 vCPUs (AMD EPYC).", "The learned potential PET-OMat, screening and relaxations of candidate slabs, 3 runs (at most 96 atoms): from 33 s (1 face) to 5.9 min (20 faces) on 16 vCPUs (AMD EPYC), summing to 7.2 min.", "r²SCAN relaxation in a fixed cell, 3 runs (45 atoms, spin-polarised, cell with vacuum): from 34 min (6 k-points, 9 steps) to 35 min (6 k-points, 12 steps) on 16 vCPUs (Intel Xeon), summing to 1.7 h.", "r²SCAN single point, 5 runs (spin-polarised): from 9.4 min (15 atoms, 266 k-points) to 24 min (45 atoms, 15 k-points, cell with vacuum) on 16 vCPUs (Intel Xeon), summing to 86 min.", "r²SCAN single point (45 atoms, 15 k-points, spin-polarised, cell with vacuum): 44 min on 32 vCPUs (Intel Xeon).", "Together these used 76 vCPU-hours.", "These runs were for 3 cuts of its faces together."]}}